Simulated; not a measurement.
{"formula": "Y7Co2Bi2", "space_group": "Imm2", "property": "altermagnetism and spin splitting", "method": {"name": "r²SCAN", "program": "dft", "known_error": "Its classing of a given order agreed with a second analysis for all 137 antiferromagnets in our tests, so it is as sure as the calculated order and structure."}, "notes": ["The values leave out spin–orbit coupling.", "The remaining notes are on the crystal's structure and ground state.", "r²SCAN puts the magnetic metals Cr, Fe and Co too low in energy beside many of their compounds, so one that has been made can seem unstable, most of all where that element is among its competing phases.", "r²SCAN can give a metal moments that are too large, or that the real one lacks, and can choose the wrong order."], "caution": "The crystal's structure or ground state is in some doubt; see the notes after the results.", "values": {"is_altermagnet": false, "largest_spin_moment_within_a_sphere_μB": 1.37, "best_other_order_less_best_altermagnet_meV_per_magnetic_atom": -8.8}, "structure": {"cell": {"a": 3.764, "b": 16.313, "c": 9.887}, "sites": [["Y", "2a", 0, 0, 0], ["Y", "4d", 0, 0.1285, 0.4268], ["Y", "4d", 0, 0.311, 0.6255], ["Y", "4d", 0, 0.3511, 0.2781], ["Co", "4d", 0, 0.2427, 0.9248], ["Bi", "2a", 0, 0, 0.6706], ["Bi", "2b", 0, 0.5, 0.7574]], "relaxed_in": "r²SCAN", "starting_structure": "a calculated one from the Alexandria database"}, "ground_state": {"method": "r²SCAN", "program": "dft", "energy_above_hull_meV_per_atom": 96, "magnetic_order": "antiferromagnetic", "kind_of_order_is_decided_in_this_method": false}, "notes_on_the_results": {"notes": ["In the calculated order, spins are parallel out to 3.76 Å, and opposed in all of the Co–Co pairs at 5.29 Å and in all at 7.51 Å. The real crystal's pattern can be another.", "It isn't an altermagnet, since a translation takes one spin's atoms to the other's, which makes the two spins' bands the same at every k-point. Of the orders that were searched, the best altermagnet lies 8.8 meV per Co higher. That compares the best order of each sort on the structure and k-points of the search's rougher runs, and so leaves out what each gains by relaxing.", "The remaining notes are on the crystal's structure and ground state.", "The magnetic order is undecided, since the lowest states are too close to rank with confidence."]}}